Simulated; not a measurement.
{"formula": "TiFeCo2", "space_group": "Fm-3m", "property": "magnetic moments under pressure", "method": {"name": "r²SCAN, from cells of slightly less and more volume with the shape and atoms relaxed, at 0 K", "program": "dft", "known_error": "In our tests of r²SCAN on three strongly magnetic metals, the net moment's fall with pressure was within 12% of the measured one in two of them, but three times too small in YFe₂, and in 29 crystals whose d ln m/d ln V was 1 or more, another meta-GGA found no magnetic order in half, and typically differed by a factor of two in the rest."}, "notes": ["The remaining notes are on the crystal's structure and ground state.", "r²SCAN puts the magnetic metals Cr, Fe and Co too low in energy beside many of their compounds, so one that has been made can seem unstable, most of all where that element is among its competing phases.", "r²SCAN can give a metal moments that are too large, or that the real one lacks, and can choose the wrong order."], "values": {"log_moment_slope_with_log_volume": 0.74, "hydrostatic_bulk_modulus_GPa": 179}, "structure": {"cell": {"a": 5.823}, "sites": [["Ti", "4a", 0, 0, 0], ["Fe", "4b", 0.5, 0.5, 0.5], ["Co", "8c", 0.25, 0.25, 0.25]], "relaxed_in": "r²SCAN", "starting_structure": "a calculated one from the Alexandria database"}, "ground_state": {"method": "r²SCAN", "program": "dft", "energy_above_hull_meV_per_atom": 7, "magnetic_order": "ferromagnetic"}, "notes_on_the_results": {"notes": ["With 2% less and more volume (steps of 0.02 in ln V), and the shape and atoms relaxed, in the same magnetic order, the pressure changes by +3.75 and −3.42 GPa, which is a bulk modulus of 179 GPa.", "The integral of the spin density's size, which is 1.85 μB per atom, changes by −1.47% when squeezed and by +1.47% when stretched, so d ln m/d ln V is 0.74. The net moment changes by −0.022 and +0.021 μB per formula unit."]}, "run_times": {"this_property": ["r²SCAN relaxation in a fixed cell, 3 runs (4 atoms, 16×16×16 k-mesh, spin-polarised, 1 step): 7 to 9 s each on 16 vCPUs (AMD EPYC), summing to 24 s."]}}